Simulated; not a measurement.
{"material": "amorphous Si₅₉Zn₂₂Al₁₉ oxide", "family": "silicate glasses and oxynitrides", "design": {"base": "Si", "second": "Al", "second_percent": 19, "third": "Zn", "third_percent": 22, "fourth": null, "fourth_percent": 0, "nitrogen": 0}, "nominal_atomic_percent": {"Al": 7.08, "O": 62.76, "Si": 21.97, "Zn": 8.19}, "method": "One cell of this glass, which learned potentials quenched from the melt and DFT then relaxed. One cell's values scatter about the glass's. Springs kept the hot anions from pairing. So fast a quench leaves more disorder than a real glass has, and the composition may really crystallise or unmix. VASP then calculated the cells in r²SCAN+rVV10 at one k-point, without spin. A cell counts as relaxed if no force is over 0.15 eV/Å. A learned potential proposes how the ions follow a strain or a field, and directions in which it slides are pinned. That can leave one cell's modulus a fifth too high. The moduli are Voigt's averages, an upper bound. Neighbours are counted within 1.32 times the cation's usual distance to its three nearest anions, and their means are over the cations. The mean bond length averages each kind of bond's median. The formation energy is from the elements' crystals and molecules, whose runs had their own cutoff and k-meshes, with no correction. The electrons' responses are plain r²SCAN's. The spectrum is of independent electrons on a finer mesh, with the empty bands raised by HSE06's shift. Tauc's line is fitted where α is 30,000 to 200,000 per cm, and no gap is given where it ends well below the cells' lowest transitions. The index is at 633 nm, from ε∞ in a finite field, with that spectrum's dispersion.", "check_against_measurements": {"summary": "Against measurements on dense films and bulk glasses of oxides and oxynitrides, this method's mean error, and its root-mean-square error in a change, were: density 1% low and 5% (45 cases); Young's modulus 18% low and 21% (29 cases); index 1% high and 3% (34 cases); dielectric constant κ 3% low and 37% (76 cases); Tauc gap 13% low and 23% (31 cases, and 1 with no value). Over amorphous materials of all sorts, they were 1% high and 2% for 50 bond lengths, and 1% high and 13% for 53 coordination numbers. No formation energy or thermal conductivity was compared.", "properties": {"density": {"bar": "met", "least_change_taken_as_resolved": "12%"}, "Young's modulus": {"bar": "missed, with an error in a change of 21% (23% among films), against a bar of 11% and 64% for predicting no change", "least_change_taken_as_resolved": "26%"}, "refractive index": {"bar": "missed, with an error in a change of 4.1% among films, against a bar of 3.5% and 19% for predicting no change", "least_change_taken_as_resolved": "7%"}, "dielectric constant κ": {"bar": "missed, with an error in a change of 37% (45% among films), against a bar of 15% and 90% for predicting no change", "least_change_taken_as_resolved": "57%"}, "Tauc gap": {"bar": "missed, with an error in a change of 23%, against a bar of 9% and 39% for predicting no change", "least_change_taken_as_resolved": "26%"}, "mean bond length": {"bar": "missed, with an error in a change of 2.7% among films, against a bar of 2% and 22% for predicting no change", "least_change_taken_as_resolved": "4%"}, "mean coordination number": {"bar": "missed, with an error in a change of 13% (15% among films), against a bar of 10% and 69% for predicting no change", "least_change_taken_as_resolved": "17%"}}}, "atoms_in_the_cell": {"Al": 6, "O": 61, "Si": 22, "Zn": 8}, "density_g_per_cm3": 2.776, "youngs_modulus_gpa": 69.547, "mean_coordination": 3.972, "mean_bond_length_angstrom": 1.724, "formation_energy_ev_per_atom": -2.747, "static_dielectric_constant": 5.445, "refractive_index": 1.551, "tauc_gap_ev": 4.513, "bulk_modulus_gpa": 45.028, "shear_modulus_gpa": 27.985, "electronic_dielectric_constant": 2.372, "hse06_gap_between_levels_at_gamma_ev": 5.013, "failures": [], "structure_from_the_learned_potential": {"cubic_cell_side_angstrom": 11.171, "positions_angstrom": {"Al": [[2.705, 4.146, 0.815], [7.503, 8.462, 10.243], [1.533, 2.819, 3.214], [6.117, 3.605, 1.704], [7.078, 10.975, 6.481], [1.724, 4.419, 5.395]], "O": [[8.228, 7.527, 0.419], [0.992, 8.505, 9.344], [1.906, 5.681, 0.657], [10.589, 10.623, 4.677], [6.327, 9.641, 10.939], [5.52, 5.102, 8.424], [2.182, 9.443, 0.631], [6.775, 5.22, 1.292], [4.248, 5.811, 4.221], [8.027, 5.663, 7.765], [9.794, 5.956, 4.68], [7.623, 9.911, 2.164], [6.733, 11.129, 8.452], [3.417, 3.756, 10.392], [9.654, 1.29, 2.996], [1.213, 3.328, 6.589], [7.972, 7.816, 5.339], [10.665, 9.902, 0.878], [9.436, 3.089, 0.938], [1.772, 6.044, 5.801], [10.822, 5.554, 2.287], [2.891, 3.63, 4.173], [0.007, 1.446, 7.843], [10.636, 5.238, 10.952], [8.055, 6.789, 2.895], [5.561, 3.543, 3.502], [9.911, 8.371, 3.641], [5.997, 7.849, 1.527], [9.1, 3.819, 3.386], [5.942, 6.952, 6.653], [8.728, 4.02, 9.711], [6.188, 9.547, 6.214], [9.232, 0.85, 9.481], [6.8, 0.823, 5.044], [1.703, 2.999, 1.553], [7.301, 3.209, 7.649], [0.31, 7.6, 0.987], [10.276, 1.974, 5.47], [5.601, 7.969, 4.181], [3.302, 7.186, 9.874], [5.063, 3.479, 6.303], [5.237, 10.578, 2.128], [2.626, 7.908, 7.411], [5.048, 2.559, 8.805], [6.633, 7.42, 9.189], [5.586, 2.777, 0.276], [0.668, 8.443, 5.552], [3.154, 8.114, 4.907], [0.478, 4.06, 4.11], [1.025, 1.308, 3.791], [4.09, 4.453, 1.863], [0.578, 0.163, 10.024], [9.88, 3.753, 7.327], [3.943, 0.945, 10.424], [8.721, 10.854, 7.086], [11.006, 2.75, 10.098], [8.755, 9.502, 9.501], [3.43, 9.732, 9.229], [3.495, 7.524, 2.38], [1.016, 9.276, 3.006], [7.308, 2.246, 2.245]], "Si": [[0.034, 9.197, 4.282], [0.823, 9.109, 1.405], [6.377, 8.111, 5.587], [7.211, 6.745, 1.507], [10.309, 4.848, 3.619], [0.343, 6.003, 0.905], [6.194, 9.51, 1.44], [10.955, 2.634, 6.789], [5.707, 3.541, 7.74], [9.949, 3.783, 10.75], [8.546, 4.157, 8.11], [4.185, 4.413, 3.484], [4.108, 7.408, 3.812], [10.692, 1.0, 4.246], [4.512, 2.448, 10.331], [8.889, 7.215, 4.191], [6.583, 6.374, 8.003], [2.529, 8.393, 8.953], [2.038, 7.613, 5.942], [8.883, 2.567, 2.361], [8.377, 10.898, 8.659], [10.821, 1.299, 9.4]], "Zn": [[2.405, 10.923, 10.5], [6.655, 0.334, 3.108], [3.877, 5.451, 9.52], [3.133, 7.616, 0.603], [9.193, 9.049, 1.688], [10.801, 9.562, 10.047], [5.149, 10.643, 9.585], [6.046, 2.514, 5.052]]}}, "structure_relaxed_by_dft": {"cubic_cell_side_angstrom": 11.088, "positions_angstrom": {"Al": [[2.68, 4.078, 0.792], [7.461, 8.413, 10.185], [1.559, 2.715, 3.166], [6.088, 3.568, 1.64], [7.024, 10.935, 6.457], [1.746, 4.345, 5.312]], "O": [[8.2, 7.491, 0.446], [0.98, 8.421, 9.336], [1.874, 5.602, 0.664], [10.441, 10.52, 4.682], [6.289, 9.589, 10.872], [5.484, 5.058, 8.372], [2.201, 9.432, 0.673], [6.761, 5.163, 1.221], [4.235, 5.777, 4.187], [7.959, 5.637, 7.651], [9.707, 5.857, 4.689], [7.54, 9.825, 2.2], [6.675, 11.083, 8.402], [3.388, 3.718, 10.285], [9.603, 1.24, 2.934], [1.233, 3.267, 6.514], [7.915, 7.762, 5.346], [10.585, 9.869, 0.912], [9.366, 3.066, 0.905], [1.749, 5.976, 5.678], [10.7, 5.528, 2.278], [2.905, 3.564, 4.1], [11.087, 1.407, 7.771], [10.513, 5.26, 10.857], [7.947, 6.7, 2.918], [5.59, 3.555, 3.446], [9.842, 8.262, 3.624], [5.926, 7.769, 1.493], [9.008, 3.75, 3.359], [5.84, 6.919, 6.606], [8.627, 3.999, 9.611], [6.129, 9.509, 6.196], [9.152, 0.903, 9.443], [6.772, 0.846, 5.012], [1.717, 2.884, 1.503], [7.237, 3.175, 7.527], [0.34, 7.575, 1.019], [10.172, 1.966, 5.407], [5.571, 7.948, 4.137], [3.319, 7.149, 9.847], [4.999, 3.524, 6.192], [5.139, 10.492, 2.131], [2.586, 7.744, 7.404], [4.965, 2.51, 8.656], [6.59, 7.374, 9.132], [5.61, 2.775, 0.179], [0.647, 8.372, 5.569], [3.154, 8.082, 4.93], [0.494, 3.977, 4.035], [1.036, 1.23, 3.793], [4.086, 4.399, 1.811], [0.57, 0.186, 9.977], [9.823, 3.736, 7.251], [3.925, 0.931, 10.362], [8.672, 10.806, 7.046], [10.951, 2.797, 9.983], [8.704, 9.458, 9.448], [3.398, 9.67, 9.136], [3.41, 7.474, 2.395], [1.019, 9.24, 3.04], [7.24, 2.172, 2.189]], "Si": [[0.016, 9.115, 4.293], [0.836, 9.089, 1.437], [6.319, 8.078, 5.559], [7.163, 6.683, 1.497], [10.225, 4.772, 3.599], [0.325, 5.981, 0.908], [6.117, 9.438, 1.449], [10.88, 2.601, 6.72], [5.642, 3.525, 7.633], [9.857, 3.791, 10.643], [8.473, 4.132, 8.007], [4.19, 4.383, 3.438], [4.075, 7.378, 3.807], [10.602, 0.963, 4.214], [4.492, 2.425, 10.204], [8.811, 7.122, 4.197], [6.522, 6.339, 7.937], [2.511, 8.316, 8.914], [2.016, 7.531, 5.919], [8.811, 2.509, 2.314], [8.318, 10.859, 8.616], [10.746, 1.323, 9.336]], "Zn": [[2.386, 10.872, 10.433], [6.584, 0.333, 3.103], [3.864, 5.418, 9.471], [3.129, 7.598, 0.617], [9.127, 8.985, 1.72], [10.705, 9.504, 9.995], [5.108, 10.558, 9.512], [6.079, 2.555, 5.003]]}}, "run_times": ["melt and quench on the learned potential PET-MAD-S 1.6 (with VASP's single points, to correct its pressure), 6 runs (97 to 102 atoms): 3,173 to 7,192 s each on 4 vCPUs (AMD EPYC, Intel Xeon).", "r²SCAN+rVV10 relaxation in VASP, 6 runs (97 to 102 atoms): 665 to 2,712 s each on 16 vCPUs (AMD EPYC).", "r²SCAN response to a field in VASP, 4 runs (97 to 102 atoms): 863 to 2,406 s each on 16 vCPUs (AMD EPYC, Intel Xeon).", "r²SCAN response to a field in VASP (again, by damped steps, as the Born charges had missed their sum rule), 3 runs (97 to 102 atoms): 1,910 to 2,730 s each on 16 vCPUs (AMD EPYC).", "r²SCAN+rVV10 force constants in VASP, 4 runs (97 to 102 atoms): 884 to 1,217 s each on 16 vCPUs (AMD EPYC).", "r²SCAN+rVV10 elastic constants in VASP, 6 runs (97 to 102 atoms): 1,546 to 3,375 s each on 16 vCPUs (AMD EPYC).", "HSE06 levels in VASP, 4 runs (97 to 102 atoms): 150 to 351 s each on 16 vCPUs (AMD EPYC).", "r²SCAN optical spectrum in VASP, 4 runs (97 to 102 atoms): 478 to 1,034 s each on 16 vCPUs (AMD EPYC, Intel Xeon)."]}